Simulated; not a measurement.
{"formula": "CoIrGa2", "space_group": "Fm-3m", "property": "relaxed structure and formation energy", "method": {"name": "r²SCAN", "program": "our DFT code", "known_error": "On magnetic metals in our tests, it missed measured formation enthalpies by 0.08 eV per atom and volumes by 2% on average. Its competing phases and elements may have used any of our builds. Put on one zero, their energies agreed within 0.13 meV per atom in nine of ten, but about one magnetic run in fifty ended in another state."}, "notes": ["A learned potential took the relaxation's first steps, and DFT finished it. No distortion of lower symmetry was looked for, except any that an order of spins or orbitals brings, so the crystal may be unstable against one.", "The values with spin–orbit coupling rest on a further run, with no atom moved and the spins started along c. All the others leave it out. In our tests on six compounds, our DFT code and VASP differed by 0.01 eV per atom on average in the coupling's effect on the formation energy.", "The hull is built from a list of measured and predicted phases of these elements, in the same method. Most of those were relaxed by a learned potential and then loosely by DFT, which in a few left the potential's cell as it was.", "In our tests the cohesive energies of 22 transition metals missed by 0.4 eV per atom on average, and a compound carries its elements' errors in proportion.", "The states at the Fermi level are averaged over about 0.1 eV.", "The formation energy is relative to ferromagnetic fcc Co (lower in r²SCAN than its usual form), fcc Ir and α-Ga.", "Our list of phases has no other structure of this formula, so none was compared.", "The relaxed crystal is itself among the listed phases, one from the Materials Project.", "r²SCAN puts the magnetic metals Cr, Fe and Co too low in energy beside many of their compounds, so one that has been made can seem unstable, most of all where that element is among its competing phases. In our tests, the formation energies of CoSb, Co₂P, Zr₂Co, HfCo₂, FeGe, FeSi and Cr₃Si lay about 0.1 to 0.2 eV per atom above measured ones, but those of Pt's alloys with Cr or Fe (CrPt₃, FePt, FePt₃ and Fe₃Pt) lay about as far below.", "r²SCAN can give a metal moments that are too large, or that the real one lacks, and can choose the wrong order."], "structure": {"cell": {"a": 5.93}, "sites": [["Co", "4a", 0, 0, 0], ["Ir", "4b", 0.5, 0.5, 0.5], ["Ga", "8c", 0.25, 0.25, 0.25]], "relaxed_in": "r²SCAN", "before_relaxation": {"source": "a calculated one from the Materials Project", "space_group": "Fm-3m", "cell": {"a": 5.973}, "sites": [["Co", "4a", 0, 0, 0], ["Ir", "4b", 0.5, 0.5, 0.5], ["Ga", "8c", 0.25, 0.25, 0.25]]}}, "values": {"formation_energy_eV_per_atom": -0.343, "energy_above_hull_meV_per_atom": 33, "cohesive_energy_eV_per_atom": 4.73, "band_gap_eV": 0.0, "states_at_fermi_level_per_eV_per_atom": 0.25, "unenhanced_sommerfeld_coefficient_mJ_per_K2_per_mol_of_atoms": 0.59, "density_g_per_cm3": 12.44, "volume_Å3_per_atom": 13.03, "magnetic_order": "antiferromagnetic", "kind_of_order_is_decided_in_this_method": true, "net_moment_μB_per_formula_unit": 0.0, "formation_energy_with_spin_orbit_eV_per_atom": -0.331, "band_gap_with_spin_orbit_eV": 0.0, "states_at_fermi_level_with_spin_orbit_per_eV_per_atom": 0.26, "dimensions_of_bonding": 3, "is_polar": false, "nearest_neighbours_Å": {"Co–Ga": 2.57, "Ir–Ga": 2.57}, "neighbours": {"Co": "8 Ga at 2.57 Å and 6 Ir at 2.97 Å", "Ir": "8 Ga at 2.57 Å and 6 Co at 2.97 Å", "Ga": "4 Ir at 2.57 Å, 4 Co at 2.57 Å and 6 Ga at 2.97 Å"}, "lowest_mixture_of_other_formulas": [{"formula": "Ir3Ga5", "space_group": "P-4n2", "share_of_atoms": 0.667, "formation_energy_eV_per_atom": -0.517, "structure_is_from": "the Materials Project"}, {"formula": "CoGa", "space_group": "Pm-3m", "share_of_atoms": 0.167, "formation_energy_eV_per_atom": -0.189, "structure_is_from": "the Materials Project"}, {"formula": "Co", "share_of_atoms": 0.167}], "energy_above_that_mixture_meV_per_atom": 33}, "notes_on_the_results": {"notes": ["Its electrons could fill whole bands, but these overlap the next by at least 1.65 eV."]}, "run_times": {"relaxation_and_ground_state": ["The learned potential PET-OMat, first guess at the structure, which DFT may not use (4 atoms): 6 s on 4 vCPUs (AMD EPYC).", "Our DFT code, r²SCAN single point, 5 runs: from 4 s (4 atoms, 1,024 k-points, spin-polarised, light settings) to 26 s (8 atoms, 512 k-points, spin-polarised, light settings) on 4 vCPUs, summing to 56 s.", "Our DFT code, r²SCAN single point, 3 runs (spin-polarised): from 10 s (16 atoms, 256 k-points, light settings) to 34 s (16 atoms, 1,024 k-points) on 16 vCPUs (AMD EPYC), summing to 56 s.", "Our DFT code, r²SCAN relaxation (4 atoms, 9×9×9 k-mesh, spin-polarised, 4 steps): 9 s on 4 vCPUs (Intel Xeon).", "Our DFT code, r²SCAN relaxation, 2 runs (spin-polarised): 9 s (4 atoms, 16×16×16 k-mesh, 4 steps) and 15 s (16 atoms, 200 k-points, 5 steps) on 16 vCPUs (AMD EPYC).", "Our DFT code, r²SCAN single point with band energies (8 atoms, 2,048 k-points, bands at 207 k-points, spin-polarised): 13 s on 16 vCPUs (AMD EPYC).", "Our DFT code, r²SCAN single point with density of states (8 atoms, 245 k-points, 1,960-point k-mesh for the density of states, spin-polarised): 17 s on 16 vCPUs (Intel Xeon).", "Our DFT code, r²SCAN+SOC single point with density of states (8 atoms, 245 k-points, 1,960-point k-mesh for the density of states): 28 s on 16 vCPUs (AMD EPYC).", "Together these used 42 vCPU-minutes."]}}